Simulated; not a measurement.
{"series": "Knocking Mg, kicked with all its shared ligands, off bare MgO(100), along the normal, after a modification (O replaced by 2 F)", "what_changes": "the coverage, and with it the site", "about": "These values are gathered from the members' own records, and the series may have further members that aren't given here. A pair of members is compared in the methods that have both. The methods disagree on it if two put it in opposite orders, each by more than any stated margin, and it's otherwise too close to tell if one is within that margin. Signs are counted likewise. A percentage is null where the mean size is within the margin. Agreement between methods doesn't show that they're right.", "quantities": [{"quantity": "the least kick that takes it off, in eV", "methods_and_checks": ["Molecular dynamics in r²SCAN in VASP, on few k-points, with each threshold found to within 3%. Where surfaces are compared, each has one site, chosen for its few bonds to the host, and beside a foreign atom if any is. It needn't be the easiest site. A group's atoms all get the same velocity, and the threshold for a recoil of just one of them could be quite different. A sample was searched again in other functionals. Three thresholds in r²SCAN were checked against electron-beam damage. A threshold's largest part is the energy to free an atom, which was checked by 24 elements' cohesive energies, without zero-point or spin–orbit terms. In r²SCAN those are a mean of 0.36 eV (6%) off, and the differences between elements 0.51 eV (25%), of which 94% have the right sign. The three thresholds meet the marks that were set beforehand, and those differences miss theirs, of 20%. Neither check has a surface of this sort, so it's unchecked."], "members": [{"member": "1 in the cell, or 0.7 per nm²: MgF₂ from atom 68, with 9 bonds to Mg and O", "note": "Its own record lists doubts.", "r²SCAN": 11.4}, {"member": "4 in the cell, or 2.8 per nm²: MgF₄ from atom 71, with 4 bonds to Mg", "note": "Its own record lists doubts.", "r²SCAN": 17.0}, {"member": "8 in the cell, or 5.7 per nm²: MgF₄ from atom 42, with 9 bonds to Mg and O", "note": "A kick of 25.05 eV lifted a chain or cluster that spans the cell. Every cell is kicked alike, so a lone recoil wouldn't do that, and this cell is too small to give its threshold."}, {"member": "12 in the cell, or 8.5 per nm²: MgF₄ from atom 41, with 7 bonds to Mg and O", "note": "MgF₂ leaves. Its own record lists doubts.", "r²SCAN": 10.9}, {"member": "16 in the cell, or 11.4 per nm²: MgF₄ from atom 39, with 8 bonds to F and Mg", "note": "Its own record lists doubts.", "r²SCAN": 23.2}]}, {"quantity": "the frozen removal energy, in eV", "methods_and_checks": ["In VASP, on few k-points. The energy to take the kicked atoms far away with every atom frozen, theirs and the slab's, as single points on the r²SCAN structure. The slab and the free atoms are each neutral, and each the lowest that a few starting spins led to. The other methods start from r²SCAN's electronic states, and only rVV10 has long-range dispersion. Nothing relaxes, so it's more than a desorption energy. It can't be measured."], "members": [{"member": "1 in the cell, or 0.7 per nm²: MgF₂ from atom 68, with 9 bonds to Mg and O", "note": "Its own record lists doubts.", "r²SCAN": 13.91, "r²SCAN+rVV10": 14.15, "PBEsol": 12.95, "RPBE": 11.6, "HSE06": 13.75}, {"member": "4 in the cell, or 2.8 per nm²: MgF₄ from atom 71, with 4 bonds to Mg", "note": "Its own record lists doubts.", "r²SCAN": 16.51, "r²SCAN+rVV10": 16.67, "PBEsol": 15.31, "RPBE": 14.22, "HSE06": 16.59}, {"member": "8 in the cell, or 5.7 per nm²: MgF₄ from atom 42, with 9 bonds to Mg and O", "r²SCAN": 17.68, "r²SCAN+rVV10": 17.95, "PBEsol": 16.78, "RPBE": 15.1, "HSE06": 17.55}, {"member": "12 in the cell, or 8.5 per nm²: MgF₄ from atom 41, with 7 bonds to Mg and O", "note": "Its own record lists doubts.", "r²SCAN": 18.42, "r²SCAN+rVV10": 18.91, "PBEsol": 17.32, "RPBE": 15.92, "HSE06": 18.61}, {"member": "16 in the cell, or 11.4 per nm²: MgF₄ from atom 39, with 8 bonds to F and Mg", "note": "Its own record lists doubts.", "r²SCAN": 18.55, "r²SCAN+rVV10": 18.91, "PBEsol": 17.39, "RPBE": 15.98, "HSE06": 18.63}], "agreement": {"margin": 0.1, "all methods": {"on_each_member's_sign": {"agree": 5, "disagree": 0}, "on_each_pair's_order": {"agree": 9, "disagree": 0, "too_close_to_tell": 1}}, "r²SCAN+rVV10 against r²SCAN": {"on_each_member's_sign": {"agree": 5, "disagree": 0}, "on_each_pair's_order": {"agree": 9, "disagree": 0, "too_close_to_tell": 1}, "mean_difference": 0.304, "mean_absolute_difference_as_percent_of_the_mean_size": 1.8, "mean_absolute_difference_in_changes_between_members_as_percent_of_their_mean_size": 7.0}, "PBEsol against r²SCAN": {"on_each_member's_sign": {"agree": 5, "disagree": 0}, "on_each_pair's_order": {"agree": 9, "disagree": 0, "too_close_to_tell": 1}, "mean_difference": -1.06, "mean_absolute_difference_as_percent_of_the_mean_size": 6.3, "mean_absolute_difference_in_changes_between_members_as_percent_of_their_mean_size": 7.1}, "RPBE against r²SCAN": {"on_each_member's_sign": {"agree": 5, "disagree": 0}, "on_each_pair's_order": {"agree": 9, "disagree": 0, "too_close_to_tell": 1}, "mean_difference": -2.45, "mean_absolute_difference_as_percent_of_the_mean_size": 14.4, "mean_absolute_difference_in_changes_between_members_as_percent_of_their_mean_size": 7.5}, "HSE06 against r²SCAN": {"on_each_member's_sign": {"agree": 5, "disagree": 0}, "on_each_pair's_order": {"agree": 9, "disagree": 0, "too_close_to_tell": 1}, "mean_difference": 0.012, "mean_absolute_difference_as_percent_of_the_mean_size": 0.8, "mean_absolute_difference_in_changes_between_members_as_percent_of_their_mean_size": 8.1}}}]}